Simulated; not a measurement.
{"formula": "KCl", "space_group": "Fm-3m", "property": "the elastic constants, and the bulk, shear and Young's moduli", "method": {"name": "small strains, starting from the crystal as relaxed in r²SCAN+D3", "program": "our DFT code", "run_in": "r²SCAN+D3", "as_run": ["Our DFT code strained the relaxed crystal, in r²SCAN+D3."], "in_general": "The cell is strained slightly along each independent direction, its atoms are relaxed, and the elastic constants are read from the stresses, in the ground state's own method and magnetic order. The moduli are Hill's means for a dense polycrystal at 0 K. They say how a perfect crystal gives at first, and nothing of when it yields or breaks. Our DFT code, VASP or ABINIT gives the forces and stresses, and our own scripts fit the constants to them. Outside our DFT code they also relax the atoms, and they correct VASP's stress for its cutoff."}, "notes": ["Our DFT code strained the relaxed crystal, in r²SCAN+D3."], "caution": "Some of these results are doubtful; see the notes after them.", "structure": {"cell": {"a": 6.238}, "sites": [["K", "4a", 0, 0, 0], ["Cl", "4b", 0.5, 0.5, 0.5]], "relaxed_in": "r²SCAN+D3", "starting_structure": "a measured one from the Crystallography Open Database"}, "values": {"bulk_modulus_in_GPa": 21, "shear_modulus_in_GPa": 11, "Young's_modulus_in_GPa": 28}, "notes_on_the_results": {"notes": ["Elastic constants in GPa (atoms relaxed under strains of about 1%): C₁₁ = 51.5, C₁₂ = 5.4, C₄₄ = 6.3.", "A polycrystal, by Hill's mean: bulk modulus 20.7 GPa, shear modulus 10.9 GPa, Young's modulus 27.9 GPa, Poisson's ratio 0.28. The crystal is so anisotropic that the mean is only a rough guide, since Reuss's and Voigt's bounds put the shear modulus between 8.8 and 13.0 GPa."]}, "run_times": {"this_calculation": ["Our DFT code, r²SCAN+D3 relaxation in a fixed cell for the elastic constants, 2 runs (2 atoms, 7×7×7 k-mesh, 1 step): 7 s each on 4 vCPUs (Intel Xeon)."]}}